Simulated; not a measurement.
{"formula": "In3Te", "space_group": "R-3m", "property": "plasma frequency and Fermi velocity", "method": {"name": "r²SCAN+rVV10", "program": "The DFT code and BoltzTraP2 26.3.1", "known_error": "In our tests on 28 metals, its plasma frequencies missed the measured ones by 13% in the median and were mostly too high, most of all in the magnets Fe and FeSn, at 1.7 and 2.6 times the measured."}, "notes": ["BoltzTraP2 interpolated the bands from 213 irreducible k-points. The sums over the Fermi surface are at 300 K, without spin–orbit coupling. The plasma frequency is Drude's, unscreened. All electrons are taken to have one mean free path λ, which isn't calculated. Correlations that make electrons heavier are left out."], "values": {"plasma_frequency_eV": 6.08, "rms_fermi_velocity_1e5_m_per_s": 10.5, "resistivity_times_mean_free_path_1e-16_ohm_m2": 14.4, "lowest_plasma_frequency_eV": 5.99, "highest_plasma_frequency_eV": 6.26, "resistivity_times_mean_free_path_along_best_axis_1e-16_ohm_m2": 13.1, "resistivity_times_mean_free_path_along_worst_axis_1e-16_ohm_m2": 15.1}, "structure": {"cell": {"a": 4.147, "c": 23.181}, "sites": [["In", "3a", 0, 0, 0], ["In", "6c", 0, 0, 0.2498], ["Te", "3b", 0, 0, 0.5]], "relaxed_in": "r²SCAN+rVV10", "starting_structure": "a calculated one from the Alexandria database"}, "ground_state": {"method": "r²SCAN+rVV10", "program": "dft", "energy_above_hull_meV_per_atom": 48, "magnetic_order": "none"}, "notes_on_the_results": {"notes": ["The plasma frequency is 5.99 eV in the ab plane and 6.26 along c, with a root mean square of 6.08. On their own k-mesh, these sums have 0.37 states per eV and atom at the Fermi level.", "The resistivity times λ is 15.1 × 10⁻¹⁶ Ω m² in the ab plane and 13.1 along c, with a harmonic mean of 14.4."]}, "run_times": {"this_property": ["r²SCAN+rVV10 single point with band energies, 2 runs (4 atoms, 400 k-points): 12 s (bands at 80 k-points) and 15 s (bands at 213 k-points) on 4 vCPUs (AMD EPYC).", "r²SCAN+rVV10 single point with band energies (4 atoms, 400 k-points, bands at 320 k-points): 6 s on 16 vCPUs (AMD EPYC).", "BoltzTraP2, band interpolation and Boltzmann transport, 2 runs (4 atoms, 4 bands): 10 s (80 irreducible k-points) and 10 s (213 irreducible k-points) on 4 vCPUs (AMD EPYC).", "Together these used 4.7 vCPU-minutes."]}}